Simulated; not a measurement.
{"formula": "CsPuIrO6", "space_group": "C2/m", "property": "magnetic ground state among collinear orders", "method": {"name": "r²SCAN+U (U = 1 eV on Pu)", "program": "dft", "known_error": "Our tests don't give its error for the magnetic order of a compound of Np or Pu, and it can choose the wrong order, or give one to a crystal that really has none."}, "notes": ["The moments are spins alone, and a site's is that within a sphere whose radius is about 0.4 of its atom's shortest bond. That holds only a third to three quarters of a 4d or 5d ion's spin.", "A label such as Pu1 counts that element's sites, in the structure's order.", "The values with spin–orbit coupling rest on a further run, with no atom moved and the spins started along c. All the others leave it out. A small change in an actinide's spin doesn't show that the coupling matters little.", "The polarisation is averaged over about 0.1 eV.", "The moments on plutonium are the spins alone, without the orbital moment, which opposes the spin and is usually as large or larger. The real moments on plutonium, and their order, may be quite different, or they may vanish.", "The magnetic orders were compared without spin–orbit coupling, which is strong on Ir, and can change which is lowest."], "caution": "Some of these results are doubtful; see the notes after them.", "structure": {"cell": {"a": 13.067, "b": 7.306, "c": 7.808, "beta": 125.39}, "sites": [["Cs", "4i", 0.3945, 0, 0.6501], ["Pu", "2a", 0, 0, 0], ["Pu", "2c", 0, 0, 0.5], ["Ir", "4e", 0.25, 0.25, 0], ["O", "4i", 0.0773, 0, 0.3539], ["O", "4i", 0.3011, 0, 0.0388], ["O", "8j", 0.1231, 0.2027, 0.0536], ["O", "8j", 0.129, 0.2136, 0.7097]], "relaxed_in": "r²SCAN+U (U = 1 eV on Pu)", "starting_structure": "a calculated one from the Alexandria database"}, "values": {"magnetic_order": "ferrimagnetic", "kind_of_order_is_decided_in_this_method": true, "net_moment_μB_per_formula_unit": 0.73, "magnetisation_T": 0.056, "site_moments_μB": {"Pu1": 2.79, "Pu2": 2.35, "Ir": -0.71, "O2": -0.1, "O1": -0.19, "O3": -0.17, "O4": -0.31}, "spin_polarisation_at_fermi_level_percent": 17, "with_spin_orbit": {"sizes_of_spin_moments_μB": {"Pu": {"from": 2.15, "to": 2.6}, "Ir": 0.64, "O": {"from": 0.09, "to": 0.28}}, "net_spin_moment_μB_per_formula_unit": 0.77}, "without_it_on_the_same_k_points": {"sizes_of_spin_moments_μB": {"Pu": {"from": 2.34, "to": 2.79}, "Ir": 0.71, "O": {"from": 0.09, "to": 0.32}}, "net_spin_moment_μB_per_formula_unit": 0.75}, "list_of_orders": [{"order": "the ground state's order (spins opposed in none of the Ir–Ir pairs at 3.61 Å, all of the Ir–Pu pairs at 3.75 Å, none of the Pu–Pu pairs at 3.92 Å and none at 6.40 Å)", "energy_meV_per_magnetic_atom": 0}, {"order": "spins opposed in none of the Ir–Ir pairs at 3.61 Å, half of the Ir–Pu pairs at 3.75 Å, all of the Pu–Pu pairs at 3.92 Å and all at 6.40 Å (0.5 μB on Ir)", "energy_meV_per_magnetic_atom": 35}, {"order": "spins opposed in half of the Ir–Ir pairs at 3.61 Å, 3/4 of the Ir–Pu pairs at 3.75 Å, half of the Pu–Pu pairs at 3.92 Å and half at 6.40 Å (0.5 μB on Ir)", "energy_meV_per_magnetic_atom": 43}, {"order": "spins opposed in all of the Ir–Ir pairs at 3.61 Å, half of the Ir–Pu pairs at 3.75 Å, all of the Pu–Pu pairs at 3.92 Å and all at 6.40 Å (0.5 μB on Ir)", "energy_meV_per_magnetic_atom": 49}]}, "ground_state": {"method": "r²SCAN+U", "program": "dft", "energy_above_hull_meV_per_atom": 55}, "notes_on_the_results": {"notes": ["By their coarse meshes of k-points, the list's energies can be several meV off.", "The crystal's relaxation began in space group Imma with 18 atoms in the primitive cell, and didn't keep that symmetry.", "Spins are parallel out to 3.65 Å, and opposed in all of the Ir–Pu1 pairs at 3.74 Å and in all of the Ir–Pu2 pairs at 3.80 Å. The pairs that O bridges at over 140° are Ir–O–Ir at 3.65 Å (146°), all parallel.", "This is the lowest state found from 11 collinear starts. The list's distances and energies, per Pu or Ir atom, are from rougher runs with fewer k-points, on the structure to which parallel spins first relaxed. Some spins of a parallel start turned over by themselves, so there is no relaxed parallel state to compare with. The list leaves out further states, from +55 up.", "The state that parallel spins led to gains 71 meV per Pu or Ir atom by a distortion that changes the crystal's symmetry, to which an opposed order led. Much of that gain may come from another filling of the f orbitals, and not from the atoms' moves.", "The electrons with a U may settle in several states, and this is the lowest that a search found in this cell. The orbitals with a U have less symmetry than the starting structure, and the atoms were free to follow. An order of f orbitals can distort a crystal far more here than it really does.", "The crystal comes out as a metal with its U, which suits insulators: a U favours moments, and an order of charges or orbitals that would open a gap can be missed."]}}